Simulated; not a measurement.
{"formula": "LaSc2Cu2Ga2", "space_group": "R-3m", "property": "electric field gradients and quadrupole couplings", "method": {"name": "r²SCAN", "program": "dft", "known_error": "In our tests on 74 crystals, 83 quadrupole couplings of various elements lay typically 10% from the measured ones, and within 25% four times in five, though small ones can be far off."}, "notes": ["The gradients are for atoms at rest. Vzz is the tensor's principal value of largest size. A coupling is the size of eQVzz/h, for the isotope's tabulated quadrupole moment Q (Stone, IAEA, INDC(NDS)-0833, 2021)."], "caution": "Some of these results are doubtful; see the notes after them.", "values": {"sites": {"La": {"Vzz_1e21_V_per_m2": -4.0, "asymmetry": 0.0, "isotope": "139La", "quadrupole_coupling_size_MHz": 19.9, "highest_NQR_line_MHz": 4.27}, "Sc": {"Vzz_1e21_V_per_m2": 2.08, "asymmetry": 0.0, "isotope": "45Sc", "quadrupole_coupling_size_MHz": 11.0, "highest_NQR_line_MHz": 2.37}, "Cu": {"Vzz_1e21_V_per_m2": 3.88, "asymmetry": 0.0, "Vzz_axis": "along c", "isotope": "63Cu", "quadrupole_coupling_size_MHz": 20.6, "highest_NQR_line_MHz": 10.3}, "Ga": {"Vzz_1e21_V_per_m2": 1.75, "asymmetry": 0.0, "isotope": "69Ga", "quadrupole_coupling_size_MHz": 7.25, "highest_NQR_line_MHz": 3.62}}}, "structure": {"cell": {"a": 4.345, "c": 25.942}, "sites": [["La", "3a", 0, 0, 0], ["Sc", "6c", 0, 0, 0.1313], ["Cu", "6c", 0, 0, 0.4227], ["Ga", "6c", 0, 0, 0.2496]], "relaxed_in": "r²SCAN", "starting_structure": "a calculated one from the Alexandria database"}, "ground_state": {"method": "r²SCAN", "program": "dft", "energy_above_hull_meV_per_atom": 46, "magnetic_order": "none"}, "notes_on_the_results": {"notes": ["By Löwdin's projections, Cu's d orbitals hold 9.67 electrons, and dxy + dx²−y² − (dxz + dyz)/2 − dz² is −0.07, with z along the axis of Vzz. These counts move charge from anions to cations, so they compare only between sites with like neighbours, and to about 0.03 electron. A positive imbalance makes Vzz more positive, but uneven p orbitals, which aren't counted, often outweigh it.", "At La, Sc and Ga, a coarser mesh of k-points may change the gradient by up to a quarter, or by 0.04 × 10²¹ V/m² where it is small."]}, "run_times": {"this_property": ["r²SCAN single point with electric field gradients (7 atoms, 3,200 k-points): 19 s on 16 vCPUs (AMD EPYC).", "r²SCAN single point with electric field gradients (7 atoms, 1,350 k-points): 27 s on 4 vCPUs (AMD EPYC).", "r²SCAN single point (7 atoms, 722 k-points): 24 s on 4 vCPUs (AMD EPYC).", "Together these used 8.5 vCPU-minutes."]}}